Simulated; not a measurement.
{"formula": "GaAl3O6", "space_group": "P-1", "property": "pair of antisites", "of": {"defect": "Al and Ga on each other's sites", "charge": 0}, "method": {"name": "r²SCAN supercell, relaxed in a fixed cell", "program": "dft", "known_error": "It wasn't checked against measurement; in seven tests a larger cell changed it by up to 0.34 eV, and may change it by more where the two atoms aren't neighbours or leave their sites."}, "notes": ["Two nearby atoms of unlike elements, from among Al and Ga, were exchanged in a supercell of 120 atoms that repeats every 10.2 Å, and all atoms were relaxed in the fixed cell.", "Only the neutral defect was calculated, though in a crystal with a gap a charged one may cost less.", "An element's sites are numbered in the order in which the structure lists them.", "The remaining notes are on the crystal's structure and ground state.", "The gap in r²SCAN is typically 20 to 30% too narrow, by our tests."], "values": {"energy_to_exchange_two_nearby_atoms_eV": 0.01}, "structure": {"cell": {"a": 5.67, "b": 5.864, "c": 6.13, "alpha": 76.17, "beta": 76.28, "gamma": 89.99}, "sites": [["Ga", "2i", 0.2041, 0.2051, 0.181], ["Al", "2i", 0.2035, 0.7043, 0.1822], ["Al", "2i", 0.3173, 0.0799, 0.6822], ["Al", "2i", 0.3179, 0.579, 0.6813], ["O", "2i", 0.1093, 0.3299, 0.6803], ["O", "2i", 0.1165, 0.8329, 0.6678], ["O", "2i", 0.2577, 0.5078, 0.003], ["O", "2i", 0.2586, 0.9907, 0.0034], ["O", "2i", 0.433, 0.6613, 0.3453], ["O", "2i", 0.4389, 0.1643, 0.3518]], "relaxed_in": "r²SCAN", "starting_structure": "an ordered model of a disordered alloy, made by putting other elements into a structure from the Materials Project or the Crystallography Open Database and relaxing it with the learned potential PET-OMat"}, "ground_state": {"method": "r²SCAN", "program": "dft", "energy_above_hull_meV_per_atom": 12, "magnetic_order": "none"}, "notes_on_the_results": {"notes": ["The cheapest pair is Al1–Ga (2.93 Å), whose exchange takes 0.01 eV.", "The mean distance to the atoms that were nearest to each site goes from 1.77 to 1.83 Å with Ga on Al1's site (4 O) and from 1.84 to 1.77 Å with Al on Ga's site (4 O).", "The crystal's gap in r²SCAN is 4.65 eV, and the swap leaves no level deep in it, and no free electrons or holes.", "A learned potential (PET-OMat) gave DFT its first guesses, and found no other low minimum by pushing the atoms around this pair, leaving aside any in which it goes back. Also relaxed: Al2–Ga (3.22 Å), 0.14 eV higher; Al2–Ga (3.36 Å), 0.15 eV higher; Al3–Ga (3.22 Å), 0.15 eV higher; Al2–Ga (3.20 Å), 0.15 eV higher; Al3–Ga (3.36 Å), 0.16 eV higher."]}, "run_times": {"this_property": ["The learned potential PET-OMat, relaxations of a supercell with an antisite pair (120 atoms, 6 defect positions): 49 s on 16 vCPUs (Intel Xeon).", "r²SCAN relaxation in a fixed cell, 7 runs (120 atoms, 8 k-points, 4 steps): 34 to 46 s each on 16 vCPUs (AMD EPYC), summing to 4.8 min.", "r²SCAN single point, 16 runs (120 atoms): from 47 s to 77 s (both of those: 8 k-points, spin-polarised) on 16 vCPUs (AMD EPYC), summing to 17 min.", "r²SCAN single point, 2 runs (20 atoms): 10 s (48 k-points) and 18 s (108 k-points) on 4 vCPUs (Intel Xeon 6975P-C).", "Together these used 5.9 vCPU-hours.", "Its runs, timed or not, include those on the perfect crystal."]}}